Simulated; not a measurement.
{"title": "H₂O breaking the Ge–Si back bond of (*Si)₂Ge(OH)₂, on Si₀.₅Ge₀.₅(100)-(2×1), with one H on each dimer atom (after 1 H₂O), at site 3", "sort": "cleavage of a back bond", "process": "chemical etching, by neutral molecules or atoms in a vacuum, with no ions, light or solvent", "equation": "(*Si)₂Ge(OH)₂ + H₂O(g) → (*Si)Ge(OH)₃ + *SiH", "notation": "A star marks an atom that is bound to the rest of the solid, a dot a dangling bond, and (g) one molecule or atom in the gas.", "surface": "Si₀.₅Ge₀.₅(100)-(2×1), with one H on each dimer atom. On the reacting Ge atom, OH took the place of H. The surface had already been through (*Si)₂(*SiH)Ge(OH) + H₂O(g) → (*Si)₂Ge(OH)₂ + *SiH₂. Each earlier step gave the lowest such product that a search found, whatever its barrier.", "molecules": ["H₂O, water"], "series": [{"series": "A molecule breaks one of a surface atom's bonds (the etchant: H₂O; the surface: Si₀.₅Ge₀.₅(100)-(2×1), with one H on each dimer atom; the site: 3; the bond: to *Si (a back bond); the atom's end groups: (OH)₂; the atom's bonds to the solid: 2; the earlier steps: 1 × H₂O)", "what_changes": "the proton's relay", "here": "none"}, {"series": "A molecule breaks one of a surface atom's bonds (the etchant: H₂O; the proton's relay: none; the atom's end groups: (OH)₂; the atom's bonds to the solid: 2; the earlier steps: 1 × H₂O; the kind of bond: one to the solid)", "what_changes": "the surface and its site, and where an atom has unlike bonds the one that breaks", "here": "Si₀.₅Ge₀.₅(100)-(2×1), with one H on each dimer atom; site 3; (*Si)₂Ge(OH)₂; bond to *Si (a back bond)"}, {"series": "A molecule breaks one of a surface atom's bonds (the etchant: H₂O; the proton's relay: none; the surface: Si₀.₅Ge₀.₅(100)-(2×1), with one H on each dimer atom; the site: 3; the atom's end groups at first: (OH); the kind of bond: one to the solid; the earlier steps' gas: H₂O)", "what_changes": "the number of earlier steps on that atom, and where an atom has unlike bonds the one that breaks", "here": "1, (*Si)₂Ge(OH)₂, bond to *Si (a back bond)"}], "method": {"slab": "The slab was cut from the bulk crystal, with 7 atomic layers and an H-capped back. The lowest 2 layers and their H are held. For this record DFT relaxed all but the 32 held atoms of the slab's 84 (Ge₂₈Si₂₈H₂₆O₂), in a periodic cell of 11.07 by 11.07 Å at 90° (1.22 nm²) that is 25 Å high. The cell's sides and the held atoms' places were set beforehand, with our DFT code, another plane-wave PAW code.", "dft": "Plane-wave PAW DFT in VASP 6.6.1, with a cutoff of 500 eV, a 2×2 mesh of k-points shifted from Γ by 0.5 and 0.5 of a step, Gaussian smearing of 0.01 eV and a dipole correction. Each gas is one molecule in a box, at the same cutoff. The PAW datasets are VASP's Ge_GW, Ge_d, H_GW, O_GW_new and Si, whose projectors are applied in real space on slabs. Of an element's two, the one with the d shell as valence is for its atoms in the bonds that the search named, those that leave, those bound to N, O or F before the step, and a gas's. Structures were converged on r²SCAN+rVV10's own forces, to 0.03 eV/Å unless a doubt says otherwise, by our optimiser, in which a learned potential only chooses the next point. Each energy is then a single point from a fresh start, with its total moment held at a whole number. Where a closed shell on a slab had orbitals that polarise easily, or a narrow gap, a start with opposed moments was tried too, and a triplet if that won, if the gap was narrow or, in r²SCAN+rVV10, if one atom had filled and empty levels close together. A molecule with a small gap was tried at other total moments. Other methods began from r²SCAN+rVV10's moments, and on a slab kept an open shell's total. The lowest state is given, and that search can miss a lower one. The values in HSE06-D3(BJ), rev-vdW-DF2 and RPBE are such single points on r²SCAN+rVV10's structures, and not those methods' own minima or saddles. RPBE has no dispersion term, so can put a state that dispersion binds, as it does a large adsorbed molecule, far too high. Short launches in RPBE start each run, seed its spins, and print the charges of r²SCAN+rVV10's orbitals, which they then hold still. Their energies and forces, of which VASP can warn, aren't used. HSE06's exact exchange is on VASP's coarser grid (PRECFOCK = Fast), which by an estimate puts about 1% of such cases off by 0.02 to 0.05 eV, or over 10% of a small value.", "search": "Paths were searched with the potential PET-MAD (PET-MAD-S 1.6, learned from r²SCAN without spin), with D3(BJ) added. From 2 choices of reacting atoms it relaxed 108 poses with the bonds half made, tried to climb from 14 of them to saddles, and drove the bonds from 10 other starts, and found 18 paths, repeats included. 6 of the lowest paths were then tried in DFT. The record gives one that runs downhill from the gas if there is one, and otherwise the lowest, preferring those without side reactions. Each saddle has a negative curvature in DFT, and was followed down on both sides. A lower path, or another reaction altogether, may exist. Any barrier between the gas and the path's start wasn't searched for in DFT. Beside those counts, a second search from 30 new starts, with another learned potential, offered DFT two further paths. The lowest product was also sought by a second search, from new starts.", "clusters": "A value “on a cluster” is the slab's in HSE06-D3(BJ), plus the named method's less HSE06-D3(BJ)'s on H16GeO3Si5, which is cut from each structure around the reacting atoms, with H on its 11 cut bonds. A gas is its own cluster. Those runs are PySCF's, all-electron and scalar-relativistic (X2C), with density fitting and no counterpoise correction. The functionals are in x2c-TZVPPall with added diffuse functions, and the VV10 and rVV10 terms are evaluated on densities that were converged without them. CCSD(T) is on restricted Hartree–Fock orbitals in x2c-TZVPPall, with a frozen core, and without the empty natural orbitals that MP2 and HSE06 hardly fill. MP2 adds those orbitals and the step to x2c-QZVPPall with diffuse functions, without extrapolating. Whatever the cluster leaves out, such as most of a molecule's binding by dispersion, stays the hybrid's. As a test of the cut, the change from r²SCAN+rVV10 to HSE06-D3(BJ) in the barrier differs by 0.04 eV between cluster and slab, or 2% of that value. In six steps of deposition, ωB97M-V's values on a cluster lay a mean 0.07 eV (6%) from its values on the whole slab in our DFT code, mostly binding more, and 0.19 eV (25%) for one adsorption.", "zero_point_terms": "They are harmonic, from the vibrations of 14 atoms at and around the reacting bonds, with all the others held. DFT's are from central differences of 0.03 Å, which soften the turning of an X–H, so that a free H₂'s or HF's reads up to about 200i cm⁻¹. "}, "known_errors": ["Where 17 saddles from the same search were set against experiments, mostly for small molecules on silicon and metals, r²SCAN+rVV10's energy from the gas was off by 0.38 eV on average (70% of their mean size), and too low in 16. Against seven measured activation energies of eliminations from silanes, halodisilanes and germanes in the gas, r²SCAN+rVV10 with zero-point terms was off by 0.18 eV on average (8%), and missed our mark on the changes between like reactions (0.28 eV off, or about 100% of their mean size). On those molecules ωB97M-V (7%) and CCSD(T) (5%) met our marks. The highest step of one atom's removal didn't predict the measured activation energies of eight whole etches of Si and SiO₂, and missed our mark. Three of those, all by halogens or their atoms, had a stage for which no path to a stable product was found, and the other five were off by 0.8 eV on average (about 80%). These checks, and any counts of repeated searches, are from calculations in our DFT code, another code. The quickest 26 of 28 steps that were searched afresh in both codes had the same sort of outcome, though in one a search found only a part of the path. Their r²SCAN+rVV10 barriers and other energies differed by a mean 0.018 eV (under 2%), and by at most 0.05 eV but for two reaction energies (0.13 and 0.28 eV), whose searches probably found different products. The other 2 weren't compared.", "In a random 44 steps with a whole barrier, a harder search from another seed moved that by a mean 0.04 eV (3%), and lowered no highest saddle by over 0.05 eV, but in two it found only a barrier 0.3 or 0.5 eV (5 or 48%) higher. Of eight with a partial or stray path, it lowered one by 1.05 eV (75% of those barriers' mean). Of 11 with no barrier, it gave a saddle in one. ", "Energies are electronic ones, extrapolated to no smearing, with no zero-point, thermal or entropy terms and no spin–orbit coupling. They hold for this slab and coverage, and the slab's size wasn't varied for this case.", "A surface that earlier steps prepared may not be in its lowest form. "], "doubts": ["The alloy is one random arrangement, with each layer half Ge and every dimer Si–Ge, whereas Ge gathers at a real face."], "reacting_bonds": {"mechanism_searched": "The reacting Ge atom gains OH, and the Si atom from which it parts gains H.", "site_and_mechanism": "directly", "bonds_to_form": ["Ge50–O85", "Si42–H86"], "bonds_to_break": ["O85–H86", "Ge50–Si42"]}, "outcome": "One saddle was found on the path.", "values": [{"quantity": "barrier", "definition": "The energy of the saddle less that of the path's start.", "eV": {"r²SCAN+rVV10": 1.71, "CCSD(T) on a cluster": 1.87, "HSE06-D3(BJ)": 1.7, "rev-vdW-DF2": 1.63, "RPBE": 1.68, "ωB97M-V on a cluster": 1.74}, "agreement": "The slab's 3 methods with dispersion span 0.08 eV, or 5% of r²SCAN+rVV10's value.", "zero_point_term_to_add_eV": {"r²SCAN+rVV10": -0.05}}, {"quantity": "saddle's energy from the gas", "definition": "The energy of the saddle less that of the reactants apart. It's negative where the saddle lies below the gas's level.", "eV": {"r²SCAN+rVV10": 1.19, "CCSD(T) on a cluster": 1.42, "HSE06-D3(BJ)": 1.23, "rev-vdW-DF2": 1.14, "RPBE": 1.48, "ωB97M-V on a cluster": 1.29}, "agreement": "The slab's 3 methods with dispersion agree on the sign, and span 0.09 eV, or 8% of r²SCAN+rVV10's value. RPBE, without dispersion, has the same sign as r²SCAN+rVV10.", "zero_point_term_to_add_eV": {"r²SCAN+rVV10": 0.06}}, {"quantity": "reverse barrier", "definition": "The energy of the saddle less that of the path's end.", "eV": {"r²SCAN+rVV10": 1.24, "CCSD(T) on a cluster": 1.44, "HSE06-D3(BJ)": 1.13, "rev-vdW-DF2": 1.12, "RPBE": 1.07, "ωB97M-V on a cluster": 1.36}, "agreement": "The slab's 3 methods with dispersion span 0.12 eV, or 10% of r²SCAN+rVV10's value.", "zero_point_term_to_add_eV": {"r²SCAN+rVV10": 0.06}}, {"quantity": "adsorption energy", "definition": "The energy of the path's start less that of the reactants apart. It's negative where the gas binds, before it reacts. Only places near the reacting sites were searched.", "eV": {"r²SCAN+rVV10": -0.52, "CCSD(T) on a cluster": -0.45, "HSE06-D3(BJ)": -0.48, "rev-vdW-DF2": -0.49, "RPBE": -0.2, "ωB97M-V on a cluster": -0.46}, "agreement": "The slab's 3 methods with dispersion agree on the sign, and span 0.04 eV, or 8% of r²SCAN+rVV10's value. RPBE, without dispersion, has the same sign as r²SCAN+rVV10.", "zero_point_term_to_add_eV": {"r²SCAN+rVV10": 0.11}}, {"quantity": "reaction energy", "definition": "The energy of the path's end less that of the reactants apart. It's negative where the step releases energy. The product is the minimum in which this path ends, and may not be the lowest.", "eV": {"r²SCAN+rVV10": -0.05, "CCSD(T) on a cluster": -0.02, "HSE06-D3(BJ)": 0.1, "rev-vdW-DF2": 0.02, "RPBE": 0.41, "ωB97M-V on a cluster": -0.08}, "agreement": "The slab's 3 methods with dispersion disagree on the sign, and span 0.15 eV. RPBE, without dispersion, has the opposite sign to r²SCAN+rVV10.", "zero_point_term_to_add_eV": {"r²SCAN+rVV10": 0.01}}], "rate_constants": {"about": "log₁₀ of rates in s⁻¹ over one saddle at one site, by harmonic transition-state theory. Each takes its method's energies, and r²SCAN+rVV10's quantum vibrations of the atoms that the zero-point terms cover, with those under 50 cm⁻¹ raised to that. The spread is that of the methods with dispersion. It isn't the whole error, since tunnelling, other paths, anharmonic motion and the other atoms' entropy are left out. None is given where a barrier is too low for the theory, or from a molecule that the method binds by under 3kT. They haven't been checked against measurements, and aren't rates of growth or etching.", "tables": [{"of": "From the gas over the saddle. It's for a free site and an ideal gas at 1 Torr, and holds while adsorbed molecules mostly desorb again. None is given where they would mostly fill the site.", "rates": [{"celsius": 25, "log10_per_second": {"r²SCAN+rVV10": -19.0, "CCSD(T) on a cluster": -22.9, "HSE06-D3(BJ)": -19.7, "rev-vdW-DF2": -18.2, "RPBE": -24.0, "ωB97M-V on a cluster": -20.6}, "spread_in_decades": 4.7}, {"celsius": 250, "log10_per_second": {"r²SCAN+rVV10": -10.2, "CCSD(T) on a cluster": -12.4, "HSE06-D3(BJ)": -10.5, "rev-vdW-DF2": -9.7, "RPBE": -13.0, "ωB97M-V on a cluster": -11.1}, "spread_in_decades": 2.7}, {"celsius": 600, "log10_per_second": {"r²SCAN+rVV10": -5.3, "CCSD(T) on a cluster": -6.6, "HSE06-D3(BJ)": -5.5, "rev-vdW-DF2": -5.0, "RPBE": -7.0, "ωB97M-V on a cluster": -5.9}, "spread_in_decades": 1.6}]}, {"of": "From the path's start over the saddle. The molecule can desorb instead, so this doesn't rank gases by how readily they react.", "rates": [{"celsius": 25, "log10_per_second": {"r²SCAN+rVV10": -16.1, "CCSD(T) on a cluster": -18.8, "HSE06-D3(BJ)": -16.0, "rev-vdW-DF2": -14.7, "RPBE": -15.6, "ωB97M-V on a cluster": -16.7}, "spread_in_decades": 4.1}, {"celsius": 250, "log10_per_second": {"r²SCAN+rVV10": -4.0, "CCSD(T) on a cluster": -5.6, "HSE06-D3(BJ)": -4.0, "rev-vdW-DF2": -3.2, "RPBE": null, "ωB97M-V on a cluster": -4.3}, "spread_in_decades": 2.4}, {"celsius": 600, "log10_per_second": {"r²SCAN+rVV10": 2.4, "CCSD(T) on a cluster": 1.5, "HSE06-D3(BJ)": 2.4, "rev-vdW-DF2": 2.9, "RPBE": null, "ωB97M-V on a cluster": 2.2}, "spread_in_decades": 1.4}]}, {"of": "Backwards from the path's end over the saddle.", "rates": [{"celsius": 25, "log10_per_second": {"r²SCAN+rVV10": -9.7, "CCSD(T) on a cluster": -13.1, "HSE06-D3(BJ)": -7.7, "rev-vdW-DF2": -7.5, "RPBE": -6.8, "ωB97M-V on a cluster": -11.7}, "spread_in_decades": 5.6}, {"celsius": 250, "log10_per_second": {"r²SCAN+rVV10": -0.2, "CCSD(T) on a cluster": -2.1, "HSE06-D3(BJ)": 0.9, "rev-vdW-DF2": 1.0, "RPBE": 1.5, "ωB97M-V on a cluster": -1.3}, "spread_in_decades": 3.1}, {"celsius": 600, "log10_per_second": {"r²SCAN+rVV10": 4.8, "CCSD(T) on a cluster": 3.7, "HSE06-D3(BJ)": 5.5, "rev-vdW-DF2": 5.6, "RPBE": 5.8, "ωB97M-V on a cluster": 4.1}, "spread_in_decades": 1.9}]}]}, "notes": ["A separate search over sites and conformers found no product of this equation alone that lies more than 0.05 eV below this path's."], "states": {"about": "All of these are r²SCAN+rVV10's, unless a key names another method. An atom's number is its place in the cell, and a bonded neighbour is any atom within about 1.3 times the sum of the covalent radii, which at a saddle can be a mere contact. Energies count from the surface before the step, with any arriving gas far away. An imaginary wavenumber is from DFT's curvature along a direction that the optimiser's model gave, so its size is roughly a lower limit. Stiff vibrations are the harmonic ones above 1300 cm⁻¹, of the atoms around the reacting bonds alone. A slab's gap and edges are those of the whole thin slab at its k-points, surface states and underside included, so they aren't the material's own. Those points omit Γ, so they can overstate even the slab's gap, and serve only to compare states. Where a molecule has no bound empty level, its LUMO is a state of its box. The dipole is the whole cell's, and is positive where its positive end is on top. Bader's charges are left out where their basins were doubtful, and on a slab with covalent bonds between like atoms, where their signs can mislead. Hirshfeld's are on another scale, and are usually several times smaller. ", "in_order": [{"state": "the surface before the step", "is": "a minimum", "lengths_Å": {"Ge50–Si42": 2.41}, "stiff_vibrations_per_cm": [2165, 3714, 3775], "bonded_neighbours_Å": {"Si42": "Si37 2.35, Si49 2.35, Si34 2.38, Ge50 2.41", "Ge50": "O82 1.79, O80 1.80, Si47 2.40, Si42 2.41"}, "hirshfeld_charges_e": {"Si42": 0.0, "Ge50": 0.3}, "gap_eV": {"r²SCAN+rVV10": 1.68, "HSE06-D3(BJ)": 2.08}, "band_edges_from_the_vacuum_eV": {"r²SCAN+rVV10": {"highest_filled": -5.09, "lowest_empty": -3.4}, "HSE06-D3(BJ)": {"highest_filled": -5.32, "lowest_empty": -3.24}}, "dipole_e_Å": -0.04}, {"state": "the arriving gas", "is": "a molecule of H₂O", "lengths_Å": {"O85–H86": 0.96}, "stiff_vibrations_per_cm": [1629, 3778, 3882], "bonded_neighbours_Å": {"O85": "H86 0.96, H87 0.96", "H86": "O85 0.96"}, "hirshfeld_charges_e": {"O85": -0.31, "H86": 0.15}, "homo_lumo_gap_eV": {"r²SCAN+rVV10": 7.19, "HSE06-D3(BJ)": 7.95}}, {"state": "the path's start", "is": "a minimum", "energy_eV": -0.52, "lengths_Å": {"Ge50–O85": 3.42, "Si42–H86": 4.12, "O85–H86": 0.98, "Ge50–Si42": 2.41}, "stiff_vibrations_per_cm": [1628, 2140, 3385, 3558, 3692, 3822], "bonded_neighbours_Å": {"Si42": "Si37 2.36, Si49 2.36, Si34 2.38, Ge50 2.41", "Ge50": "O80 1.79, O82 1.81, Si47 2.39, Si42 2.41", "O85": "H87 0.96, H86 0.98", "H86": "O85 0.98"}, "hirshfeld_charges_e": {"Si42": -0.01, "Ge50": 0.3, "O85": -0.26, "H86": 0.12}, "gap_eV": {"r²SCAN+rVV10": 1.69, "HSE06-D3(BJ)": 2.09}, "dipole_e_Å": -0.14}, {"state": "the saddle", "is": "a saddle", "energy_eV": 1.19, "lengths_Å": {"Ge50–O85": 2.01, "Si42–H86": 2.23, "O85–H86": 1.0, "Ge50–Si42": 3.45}, "angles_deg": {"H86–O85–Ge50": 102, "Si42–Ge50–O85": 64, "O85–H86–Si42": 150, "Ge50–Si42–H86": 44}, "stiff_vibrations_per_cm": [1484, 2129, 3054, 3421, 3672, 3781], "bonded_neighbours_Å": {"Si42": "Si37 2.35, Si49 2.36, Si34 2.39", "Ge50": "O82 1.76, O80 1.79, O85 2.01, Si47 2.39", "O85": "H87 0.98, H86 1.00, Ge50 2.01", "H86": "O85 1.00"}, "hirshfeld_charges_e": {"Si42": -0.12, "Ge50": 0.42, "O85": -0.16, "H86": 0.1}, "gap_eV": {"r²SCAN+rVV10": 1.35, "HSE06-D3(BJ)": 1.72}, "dipole_e_Å": 0.08}, {"state": "the path's end", "is": "a minimum", "energy_eV": -0.05, "lengths_Å": {"Ge50–O85": 1.79, "Si42–H86": 1.49, "O85–H86": 2.41, "Ge50–Si42": 3.77}, "stiff_vibrations_per_cm": [2157, 2169, 3729, 3732, 3790], "bonded_neighbours_Å": {"Si42": "H86 1.49, Si37 2.34, Si49 2.34, Si34 2.38", "Ge50": "O82 1.78, O80 1.79, O85 1.79, Si47 2.40", "O85": "H87 0.97, Ge50 1.79", "H86": "Si42 1.49"}, "hirshfeld_charges_e": {"Si42": 0.06, "Ge50": 0.44, "O85": -0.29, "H86": -0.09}, "gap_eV": {"r²SCAN+rVV10": 1.79, "HSE06-D3(BJ)": 2.19}, "dipole_e_Å": -0.11}]}, "structures": {"about": "Positions in Å of the reacting groups and the atoms that hold them, with the vacuum along +z. The minima and saddles are r²SCAN+rVV10's. The slab is periodic in its plane, so two bonded atoms may be printed a cell apart.", "the path's start": "Si34 5.50 8.30 12.63; Si37 8.32 5.57 12.42; Si42 6.94 6.84 13.84; Si47 9.79 9.69 13.92; Si49 6.06 5.07 15.13; Ge50 8.19 8.42 15.17; O80 7.02 9.65 15.71; O82 8.67 7.77 16.79; O85 6.21 8.26 17.95; H86 7.09 7.86 17.83; H87 5.58 7.54 17.87", "the saddle": "Si34 5.58 8.23 12.65; Si37 8.29 5.59 12.46; Si42 7.12 6.96 13.96; Si47 9.84 9.80 13.90; Si49 6.10 5.15 15.07; Ge50 8.71 9.30 15.95; O80 8.46 10.92 16.65; O82 9.48 8.41 17.26; O85 6.82 8.84 16.45; H86 6.58 8.15 15.77; H87 6.23 9.62 16.35", "the path's end": "Si34 5.55 8.31 12.65; Si37 8.30 5.51 12.35; Si42 6.99 6.80 13.79; Si47 9.79 9.79 13.98; Si49 6.10 5.09 15.14; Ge50 8.52 9.45 15.98; O80 8.33 11.08 16.69; O82 9.32 8.58 17.31; O85 6.80 8.98 15.88; H86 8.10 7.48 14.51; H87 6.33 9.43 16.60"}, "run_times": ["relaxations with the learned potential PET-MAD and D3(BJ), 2 runs (81 to 84 atoms): 56 to 339 s each on 8 vCPUs (AMD EPYC).", "search for the lowest product with the learned potential PET-MAD and D3(BJ), 2 runs (84 to 87 atoms): 448 to 576 s each on 16 vCPUs (AMD EPYC).", "search for the step's paths with the learned potential PET-MAD and D3(BJ) (87 atoms): 3,311 s on 16 vCPUs (AMD EPYC).", "starts for a second search with the learned potential PET-MAD and D3(BJ) (87 atoms): 164 s on 8 vCPUs (Intel Xeon).", "searches for saddles and their ends with a learned potential, and not DFT (87 atoms): 116 s on one shared H100.", "single points on a second search's paths with the learned potential PET-MAD and D3(BJ) (87 atoms): 106 s on 4 vCPUs (AMD EPYC).", "first guesses at the step's saddles with the learned potential PET-MAD and D3(BJ) (87 atoms): 273 s on 16 vCPUs (AMD EPYC).", "relaxations with a learned potential, and not DFT (87 atoms): 48 s on one shared H100.", "checks of the proposed structures with the learned potential PET-MAD and D3(BJ) (87 atoms): 32 s on 8 vCPUs (Intel Xeon).", "single points of a molecule or a capped cluster in HSE06-D3(BJ), ωB97M-V, r²SCAN+rVV10, in a triple-zeta basis, in PySCF, 5 runs (3 to 25 atoms): 12 to 374 s each on 8 vCPUs (AMD EPYC, Intel Xeon).", "CCSD(T) of a molecule or a capped cluster in a triple-zeta basis, with MP2 in a quadruple-zeta one, in PySCF, 4 runs (22 to 25 atoms): 1,114 to 2,026 s each on 16 vCPUs (AMD EPYC, Intel Xeon).", "CCSD(T) of a molecule or a capped cluster in a triple-zeta basis, with MP2 in a quadruple-zeta one, in PySCF (3 atoms): 6 s on 8 vCPUs (AMD EPYC)."]}